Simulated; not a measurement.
{"formula": "ZnGaAsS", "space_group": "R3m", "property": "point defect", "of": {"defect": "As on S's site"}, "method": {"name": "HSE06 supercell at one k-point, with the atoms held where r²SCAN left them after a search in PBEsol, and corrected for its size", "program": "VASP 6.6.1, with our DFT code for the band gap and the permittivities, and pydefect 0.10.1 for the correction"}, "notes": ["Charges from +1 to −1 were calculated, in a supercell of 48 atoms whose images lie 10.4 Å apart. There, at one mean-value k-point, away from Γ, VASP relaxed nine defect structures with PBEsol, and then, with r²SCAN, the best at each charge that the defect held. A relaxation stops, often at its first step in the second functional, once it is predicted to gain under 4 meV more in the first or 8 meV in the second, and that gain is counted. One that runs out of steps may have up to 50 meV left. The size correction (after Kumagai and Oba) uses a static permittivity of 10.7 to 11.1 by axis.", "Only the nearest neighbours are listed, so longer bonds may be left out.", "A shallow level's depth isn't the hybrid's own, since the model takes its mass and permittivity from the study in r²SCAN.", "The remaining notes are on the crystal's structure and ground state.", "The gap in r²SCAN is typically 20 to 30% too narrow, by our tests."], "caution": "Some of these results are doubtful; see the notes after them.", "values": {"host_band_gap_eV": 1.92, "stable_charges": [0, -1], "transition_levels": [{"charges": "0/-1", "above_valence_band_eV": 0.04, "below_conduction_band_eV": 1.87, "kind": "shallow acceptor"}]}, "structure": {"cell": {"a": 3.922, "c": 19.163}, "sites": [["Zn", "3a", 0, 0, 0], ["Ga", "3a", 0, 0, 0.4974], ["As", "3a", 0, 0, 0.8732], ["S", "3a", 0, 0, 0.3748]], "relaxed_in": "r²SCAN", "starting_structure": "a calculated one, made by putting other elements into a structure from the Materials Project or the Crystallography Open Database and relaxing it with the learned potential PET-OMat"}, "ground_state": {"method": "r²SCAN", "program": "our DFT code", "energy_above_hull_meV_per_atom": 40, "magnetic_order": "none"}, "notes_on_the_results": {"notes": ["VASP then ran HSE06 on two of the defect's structures and on the perfect cell, with the atoms held. Those are the states that were stable in r²SCAN or might become so, and the hybrid hasn't tested any other charge. The valence-band top is the perfect cell's highest level, moved by r²SCAN's step from its k-point to the true top, and the gap of 1.9 eV is HSE06's by our DFT code.", "As the Fermi level rises through the gap, the defect's charge goes from 0 to −1. (0/−1) is shallow: no deeper state of its hole was found, and a hydrogen-like model with a calculated band mass of 0.39 free-electron masses binds it by roughly 0.045 eV. No positive state was found to be stable in the gap.", "Counting from the valence-band top, the study from r²SCAN's energies, in the same gap, has (0/−1) shallow, about 0.045 eV from the valence-band top by a hydrogen-like model.", "At a charge of −1, it has 1 Ga at 2.36 Å and 3 Zn at 2.39 Å, where S had 1 Ga at 2.35 Å and 3 Zn at 2.40 Å.", "In HSE06 some of the charge is in a band at a charge of 0, so that state is left out.", "These further numbers aren't settled. A state at a charge of 0 isn't counted, since some of the charge is in a band. If it is counted, then by HSE06's own states, at 0 and −1, (0/−1) lies 0.12 eV above the valence-band top. The energy of so spread a hole depends on the cell. At its one k-point, the perfect crystal's highest filled level lies 0.36 eV below the valence-band top, and the hole gains up to 0.13 eV by exchange with itself."], "on_the_method": {"known_error": "This sort of defect wasn't checked systematically, but donors' levels deeper than 0.1 eV were 0.3 eV from measured ones on average, and anion vacancies' 0.5 eV."}}, "run_times": {"this_property": ["Our DFT code, r²SCAN single point (4 atoms, 108 k-points): 7 s on 4 vCPUs (Intel Xeon).", "Our DFT code, HSE06 single point with band energies (4 atoms, 196 k-points, bands at 1 k-point): 32 s on 16 vCPUs (AMD EPYC).", "Our DFT code, r²SCAN single point with band energies (4 atoms, 256 k-points, bands at 4 k-points): 6 s on 4 vCPUs (AMD EPYC).", "Our DFT code, r²SCAN DFPT Γ-point phonons, permittivity and Born charges with their ground state (4 atoms, 256 k-points, 864-point k-mesh for the density and further k-points of its own for the field's response): 91 s on 4 vCPUs (AMD EPYC).", "pydefect, finite-size charge corrections, 9 runs: 2 to 3 s each on 4 vCPUs, summing to 20 s.", "Its runs, timed or not, include those on the perfect crystal, and the semilocal search for the defect's structures."]}}